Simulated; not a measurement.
{"formula": "C6H18Cl4MnN2", "space_group": "P2_1/c", "property": "band gap and magnetic moments under pressure", "method": {"name": "r²SCAN+rVV10, from cells of slightly less and more volume with the shape and atoms relaxed, at 0 K", "program": "dft", "known_error": "In our tests of r²SCAN on nine mostly stiff crystals without moments, the gap's dE/d ln V was on average 1.0 eV from the measured one and its dE/dP 7 meV per GPa, though a soft crystal's error per GPa can be many times that, and those tests say nothing of a magnet's slopes."}, "notes": ["Its molecules, chains or layers are only weakly bound to one another, so the modulus, and any slope per GPa, is rough.", "The remaining notes are on the crystal's structure and ground state.", "Without a U, the gap in r²SCAN+rVV10 of a compound with moments on an open d shell can be several times too narrow.", "r²SCAN+rVV10 can choose the wrong magnetic order, or give one to a crystal that really has none."], "caution": "Some of these results are doubtful; see the notes after them.", "values": {"gap_slope_with_pressure_meV_per_GPa": -67.9, "gap_slope_with_log_volume_eV": 1.32, "least_direct_gap_slope_with_log_volume_eV": 1.2, "log_moment_slope_with_log_volume": 0.12, "hydrostatic_bulk_modulus_GPa": 19.5}, "structure": {"cell": {"a": 13.381, "b": 7.234, "c": 7.036, "beta": 92.97}, "sites": [["N", "4e", 0.1715, 0.0171, 0.4938], ["H", "4e", 0.1134, 0.5515, 0.0542], ["H", "4e", 0.1614, 0.0088, 0.3478], ["H", "4e", 0.1679, 0.156, 0.528], ["H", "4e", 0.267, 0.7102, 0.0196], ["H", "4e", 0.2736, 0.5553, 0.2146], ["H", "4e", 0.3475, 0.028, 0.3184], ["H", "4e", 0.3532, 0.1828, 0.5115], ["H", "4e", 0.4566, 0.695, 0.0096], ["H", "4e", 0.4638, 0.5367, 0.1991], ["Mn", "2a", 0, 0, 0], ["C", "4e", 0.2693, 0.5644, 0.0596], ["C", "4e", 0.3557, 0.0359, 0.4739], ["C", "4e", 0.4556, 0.5469, 0.0434], ["Cl", "4e", 0.0192, 0.7287, 0.2308], ["Cl", "4e", 0.1842, 0.0447, 0.0311]], "relaxed_in": "r²SCAN+rVV10", "starting_structure": "a measured one from the Crystallography Open Database"}, "ground_state": {"method": "r²SCAN+rVV10", "program": "dft", "energy_above_hull_meV_per_atom": 47, "band_gap_eV": 3.66, "magnetic_order": "antiferromagnetic"}, "notes_on_the_results": {"notes": ["With 2% less and more volume (steps of 0.02 in ln V), and the shape and atoms relaxed, in the same magnetic order, the pressure changes by +0.40 and −0.38 GPa, which is a bulk modulus of 19.5 GPa. Each 1% of volume changes a by 0.01%, b by 0.41% and c by 0.54%, and the angles too.", "The r²SCAN+rVV10 gap changes by −27 meV when squeezed and by +26 meV when stretched, so dE/d ln V is 1.32 eV and dE/dP is −67.9 meV per GPa.", "The least direct gap changes by −24 meV when squeezed and by +24 meV when stretched, so its dE/d ln V is 1.20 eV and its dE/dP is −61.7 meV per GPa.", "The integral of the spin density's size, which is 0.16 μB per atom, changes by −0.25% when squeezed and by +0.23% when stretched, so d ln m/d ln V is 0.12.", "Its elastic constants didn't settle whether the structure is mechanically stable, and these results are for it with its symmetry kept."]}, "run_times": {"this_property": ["r²SCAN+rVV10 relaxation in a fixed cell, 9 runs (62 atoms, 75 k-points, spin-polarised): from 62 s (2 steps) to 2.8 min (6 steps) on 16 vCPUs (AMD EPYC), summing to 18 min.", "r²SCAN+rVV10 single point with band energies, 3 runs (62 atoms, 75 k-points, bands at 50 k-points, spin-polarised): 59 to 60 s each on 16 vCPUs (AMD EPYC), summing to 3.0 min.", "Together these used 5.6 vCPU-hours."]}}